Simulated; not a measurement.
{"formula": "ScNbCoRu", "space_group": "P4mm", "property": "orbital make-up of the electronic states", "method": {"name": "r²SCAN, with Löwdin's projections of the states", "program": "our DFT code", "known_error": "In our tests on 61 crystals, our DFT code and VASP agreed within 0.05 eV on a centre and 1 point on a share nine times in ten, but another choice of orbitals often changes a share by 10 to 60% of itself, and typically moves a centre by 0.1 eV, or by 0.3 for an early metal's d and 0.7 for a metal's p."}, "notes": ["Our DFT code projects the states on free atoms' orbitals, made orthogonal by Löwdin's method, and our own script averages over energy, so counts and shares are approximate.", "A shell's centre is the mean energy of the middle 80% of its filled states, over all its element's atoms, and its marks are the means around their 10% and 90% points. Its count includes its share of the bonds, so a formally empty shell has one too.", "Energies are from the Fermi level, and states are counted down to −12 eV, or −17 for Sc 3d and Nb 4d. A shell may have gaps between its marks, so its centre is a mean and needn't be a level. Weight in a distant band can pull a mark far out, and the centre too.", "Densities of states are of both spins, and are converged to about 5%, except beside narrow peaks and in dips. Those at the Fermi level are averaged over about 0.1 eV, so beside a steep edge they take in its tail.", "The rest of the states lies in shells that aren't named, such as most elements' outer s, or in no orbital, as between the atoms. Most metals' empty p shells aren't projected on, so their neighbours' counts and shares take in part of that weight.", "The d shell of Sc is wide enough to take in part of the neighbours' states, so its weight in the filled states and at the Fermi level can be too high.", "The remaining notes are on the crystal's structure and ground state.", "r²SCAN puts the magnetic metals Cr, Fe and Co too low in energy beside many of their compounds, so one that has been made can seem unstable, most of all where that element is among its competing phases.", "r²SCAN can give a metal moments that are too large, or that the real one lacks, and can choose the wrong order."], "values": {"filled_shells": {"Sc 3d": {"electrons_per_atom": 1.9, "centre_eV": -2.05, "lower_mark_eV": -4.0, "upper_mark_eV": -0.4}, "Nb 4d": {"electrons_per_atom": 4.2, "centre_eV": -2.9, "lower_mark_eV": -4.6, "upper_mark_eV": -0.7}, "Co 3d": {"electrons_per_atom": 7.7, "centre_eV": -2.35, "lower_mark_eV": -3.8, "upper_mark_eV": -1.2}, "Ru 4d": {"electrons_per_atom": 7.4, "centre_eV": -2.71, "lower_mark_eV": -4.3, "upper_mark_eV": -1.3}}, "states_at_the_fermi_level_per_eV_per_atom": 0.66, "mean_states_per_eV_per_atom_in_ranges_from_the_fermi_level": {"−1.5 to 0 eV": 0.82, "−0.3 to 0 eV": 0.7, "0 to 0.3 eV": 0.51, "0 to 1.5 eV": 0.79}, "shares_at_the_fermi_level_percent": {"Nb 4d": 42, "Sc 3d": 16, "Co 3d": 13, "Ru 4d": 13, "the rest": 16}, "states_at_the_fermi_level_per_eV_per_atom_of_its_element": {"Sc 3d": 0.42, "Nb 4d": 1.11, "Co 3d": 0.35, "Ru 4d": 0.34}}, "structure": {"cell": {"a": 3.138, "c": 6.367}, "sites": [["Sc", "1a", 0, 0, 0], ["Nb", "1a", 0, 0, 0.4918], ["Co", "1b", 0.5, 0.5, 0.2608], ["Ru", "1b", 0.5, 0.5, 0.729]], "relaxed_in": "r²SCAN", "starting_structure": "a calculated one from the Alexandria database"}, "ground_state": {"method": "r²SCAN", "program": "our DFT code", "energy_above_hull_meV_per_atom": 22, "magnetic_order": "ferromagnetic"}, "notes_on_the_results": {"notes": ["Within 1.5 eV of the Fermi level the density of states, per eV and atom and averaged over about 0.1 eV, is highest (1.79) at the lower end of that range. Within 1.5 eV of the Fermi level it is lowest (0.28) at +0.65 eV."]}, "run_times": {"this_property": ["Our DFT code, r²SCAN single point with density of states (4 atoms, 726 k-points, 4,851-point k-mesh for the density of states, spin-polarised): 87 s on 4 vCPUs (AMD EPYC)."]}}